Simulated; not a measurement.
{"formula": "FeMoF5", "space_group": "C2/c", "property": "band gap", "method": {"name": "HSE06, without phonons or spin–orbit coupling", "program": "dft", "known_error": "In our tests on 44 magnetic insulators of 3d metals, HSE06 missed the measured gap, mostly an edge of absorption, by 0.7 eV on average, and was usually too wide."}, "notes": ["The least direct gap is taken within one spin.", "Excitations within a partly filled d shell can absorb light far below this gap.", "An atomic sphere holds only a third to three quarters of a 4d or 5d ion's spin.", "Coordinates of k are in the reciprocal axes of the conventional cell.", "The remaining notes are on the crystal's structure and ground state.", "The gap in r²SCAN+U may be too narrow, but a U on Mo or W can also open a gap in a crystal that is really a metal.", "r²SCAN+U can choose the wrong magnetic order, or give one to a crystal that really has none."], "values": {"band_gap_eV": 3.69, "gap_type": "between opposite spins", "valence_top_at": "zone-boundary point k = (1, 0, 0)", "conduction_bottom_at": "Γ", "least_direct_gap_eV": 3.81, "least_direct_gap_at": "Γ", "sizes_of_the_largest_moments_within_atomic_spheres_μB": {"Fe": 3.38, "Mo": 1.73}}, "structure": {"cell": {"a": 8.738, "b": 6.626, "c": 7.745, "beta": 115.49}, "sites": [["Fe", "4e", 0, 0.4954, 0.25], ["Mo", "4a", 0, 0, 0], ["F", "4e", 0, 0.1063, 0.25], ["F", "8f", 0.0197, 0.3049, 0.9648], ["F", "8f", 0.2427, 0.4574, 0.36]], "relaxed_in": "r²SCAN+U (U = 2.5 eV on Fe and 2.7 eV on Mo)", "starting_structure": "a calculated one from the Alexandria database"}, "ground_state": {"method": "r²SCAN+U", "program": "dft", "energy_above_hull_meV_per_atom": 61, "band_gap_eV": 3.08, "magnetic_order": "ferrimagnetic"}, "notes_on_the_results": {"notes": ["The valence top is in the minority spin, and the conduction bottom in the other."]}, "run_times": {"this_property": ["HSE06 single point with band energies (14 atoms, 45 k-points, bands at 6 k-points, spin-polarised): 55 s on 16 vCPUs (AMD EPYC)."]}}